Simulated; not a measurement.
{"formula": "MgAuSb", "space_group": "F-43m", "property": "optical response and colour of a metal", "method": {"name": "r²SCAN", "program": "dft", "known_error": "In our tests on 21 metals, its reflectance near 633 nm missed the measured one by 4 percentage points in the median, but by 19 to 28 in copper, TiN and AuAl₂, and in an earlier test by 38 in VN."}, "notes": ["The spectrum is that of independent particles, without local fields or spin–orbit coupling. The free electrons' damping isn't calculated, but taken as 0.1 eV. The transitions between bands are smeared by 0.1 eV, and their lifetimes, which would smooth peaks and dips, are left out.", "A reflectance is a flat surface's at normal incidence, and the colour is that of its mirror reflection in daylight. They and ε are means over polarisations. The film is free-standing and has that mean ε, and the sunlight is AM1.5G. The sphere is far smaller than the wavelength, and a value for a range is a mean over photon energy.", "r²SCAN puts the filled d bands of Au too high, so any transitions from them begin too low, in a true metal by some tenths of an eV.", "The lowest plasmon is taken as the first energy at which ε₁ rises through zero with an ε₂ under 2, or under 5 if that zero is sharp. The strongest peak of energy loss can lie far higher. Over 8 eV ε₁ often grazes zero, so the plasmon can be many eV wide, and another zero could have counted. Its energy hasn't been tested against measurement."], "values": {"unscreened_plasma_energy_of_free_electrons_eV": 2.52, "lowest_plasmon_eV": 13.15, "interband_onset_eV": null, "reflectance_percent": {"450 nm": 46, "550 nm": 45, "633 nm": 41, "650 nm": 41}, "permittivity_at_633_nm": {"ε1": 13, "ε2": 12}, "interband_ε2": {"0.5 eV": 16, "0.75 eV": 15, "1 eV": 13, "1.25 eV": 12, "1.5 eV": 13, "2 eV": 12, "3 eV": 20, "5 eV": 7.4}, "colour_CIELAB": {"L*": 72, "a*": -1, "b*": -3, "C*": 3}, "sunlight_absorbed_by_an_opaque_piece_percent": 56, "daylight_through_a_10_nm_film_percent": 27, "absorption_of_a_small_sphere_in_water_um2_per_um3": {"400 to 700 nm": 8.5, "700 to 1350 nm": 4.4}, "mean_interband_ε2_from_800_to_2500_nm": 14}, "structure": {"cell": {"a": 6.478}, "sites": [["Mg", "4a", 0, 0, 0], ["Au", "4c", 0.25, 0.25, 0.25], ["Sb", "4b", 0.5, 0.5, 0.5]], "relaxed_in": "r²SCAN", "starting_structure": "a calculated one, made by putting other elements into a structure from the Materials Project or the Crystallography Open Database and relaxing it with the learned potential PET-OMat"}, "ground_state": {"method": "r²SCAN", "program": "dft", "energy_above_hull_meV_per_atom": 0, "magnetic_order": "none"}, "notes_on_the_results": {"notes": ["The mean ε₁ first rises through zero at 0.50 eV, but with an ε₂ of 21 that is too damped to count as a plasmon. The lowest zero that is sharp, or has little loss, is the plasmon at 13.15 eV.", "Up to 8 eV, the mean ε₂ of the transitions between bands has local peaks of 24 at 3.4 eV and 4.1 at 7.7 eV. It is already over 1 at 0.3 eV, the lowest energy that is looked at, so no onset is given. A clear window, in which it stays under 1 just above the plasmon, is looked for only where the plasmon lies under 5 eV.", "The absorption of a small sphere of it in water has no strong, clear peak between 0.5 and 5 eV, but rises to 65 μm² per μm³ by 5 eV. The sphere's plasmon needs ε₁ near −3.5 and a small ε₂."]}, "run_times": {"this_property": ["r²SCAN single point with independent-particle optics (3 atoms, 1,024 k-points, 20 empty bands, k·p interpolation between the k-points): 75 s on 4 vCPUs (AMD EPYC)."]}}